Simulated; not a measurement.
{"formula": "V6GaAl2", "space_group": "P-1", "property": "plasma frequency and Fermi velocity", "method": {"name": "r²SCAN", "program": "The DFT code and BoltzTraP2 26.3.1", "known_error": "In our tests on 28 metals, its plasma frequencies missed the measured ones by 13% in the median and were mostly too high, most of all in the magnets Fe and FeSn, at 1.7 and 2.6 times the measured."}, "notes": ["BoltzTraP2 interpolated the bands from 3401 irreducible k-points. The sums over the Fermi surface are at 300 K, without spin–orbit coupling. The plasma frequency is Drude's, unscreened. All electrons are taken to have one mean free path λ, which isn't calculated. Correlations that make electrons heavier are left out.", "These are the figures of the magnetic order that is given, and can change much with that order."], "caution": "The crystal's structure or ground state is in some doubt; see the notes after the results.", "values": {"plasma_frequency_eV": 2.21, "rms_fermi_velocity_1e5_m_per_s": 1.79, "resistivity_times_mean_free_path_1e-16_ohm_m2": 20.1, "lowest_plasma_frequency_eV": 1.99, "highest_plasma_frequency_eV": 2.38, "resistivity_times_mean_free_path_along_best_axis_1e-16_ohm_m2": 18.0, "resistivity_times_mean_free_path_along_worst_axis_1e-16_ohm_m2": 24.9}, "structure": {"cell": {"a": 2.606, "b": 6.756, "c": 7.335, "alpha": 98.65, "beta": 92.6, "gamma": 101.12}, "sites": [["V", "2i", 0.058, 0.3176, 0.5575], ["V", "2i", 0.2095, 0.6747, 0.1097], ["V", "2i", 0.3411, 0.9971, 0.6669], ["Ga", "1a", 0, 0, 0], ["Al", "2i", 0.41, 0.3544, 0.2327]], "relaxed_in": "r²SCAN", "starting_structure": "a calculated one from the Alexandria database"}, "ground_state": {"method": "r²SCAN", "program": "dft", "energy_above_hull_meV_per_atom": 97, "magnetic_order": "antiferromagnetic", "kind_of_order_is_decided_in_this_method": false}, "notes_on_the_results": {"notes": ["The plasma frequency is 2.38 eV at 30° from a, 2.25 at 27° from [111] and 1.99 at 16° from b, with a root mean square of 2.21. On their own k-mesh, these sums have 0.81 states per eV and atom at the Fermi level.", "The resistivity times λ is 18.0 × 10⁻¹⁶ Ω m² at 23° from [1−1−1], 18.8 at 34° from the normal to the bc plane and 24.9 at 19° from [01−1], with a harmonic mean of 20.1.", "The remaining notes are on the crystal's structure and ground state.", "The magnetic order is undecided, since the lowest states are too close to rank with confidence. DFT often gives a metal weak moments that the real one lacks, so this one's may not be real."]}, "run_times": {"this_property": ["r²SCAN single point with band energies, 15 runs (18 atoms, 420 k-points, spin-polarised): from 81 s (bands at 158 k-points) to 2.0 min (bands at 396 k-points) on 16 vCPUs (AMD EPYC), summing to 26 min.", "BoltzTraP2, band interpolation and Boltzmann transport, 3 runs (18 atoms, 24 bands): from 6 s (158 irreducible k-points) to 12 s (1,190 irreducible k-points) on 4 vCPUs, summing to 25 s.", "BoltzTraP2, band interpolation and Boltzmann transport (18 atoms, 24 bands, 3,401 irreducible k-points): 35 s on 32 vCPUs (AMD EPYC).", "Together these used 7.2 vCPU-hours."]}}